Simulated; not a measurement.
{"formula": "RbNa2Mn3(P2O7)2Cl", "space_group": "C2/c", "property": "refractive index and optical absorption", "method": {"name": "r²SCAN+U by independent particles, moved to HSE06's gap, without excitons, local fields, phonons or spin–orbit coupling", "program": "dft", "known_error": "We have no test on magnets, and in our tests on 54 other crystals with direct gaps over 1.2 eV, it missed the refractive index measured below the gap by 3% on average."}, "notes": ["In a magnet one shift for all transitions is crude, and those within an ion's own shell, which colour many such crystals, are missing.", "The onsets share the error of HSE06's gap. We have no test on such salts of divalent manganese, and in our tests on ten ionic halides without moments, to which it gave 4 to 6 eV, HSE06 was 1.1 to 2.6 eV narrower than the measured band gap.", "The remaining notes are on the crystal's structure and ground state.", "In our tests on oxides of divalent Mn or Ni, the gap in r²SCAN with a U was mostly too narrow, by up to 1.8 eV.", "r²SCAN+U can choose the wrong magnetic order, or give one to a crystal that really has none."], "values": {"refractive_index_at_long_wavelengths": 1.64, "electronic_permittivity": 2.69, "refractive_index_at_589_nm": 1.65, "refractive_index_at_589_nm_by_polarisation": {"at 4° from c": 1.64, "nearly perpendicular to the bc plane": 1.66, "along b": 1.67}, "birefringence_at_long_wavelengths": 0.029, "birefringence_at_589_nm": 0.031, "abbe_number": 62, "onset_of_direct_absorption_at_1_per_μm_eV": 6.07, "onset_above_band_gap_eV": 0.91, "onset_of_direct_absorption_at_10_per_μm_eV": 7.11, "direct_absorption_at_589_nm_per_μm": 0, "efficiency_of_an_ideal_solar_cell_0.5_μm_thick_by_direct_absorption_percent": 0.0}, "structure": {"cell": {"a": 21.173, "b": 5.243, "c": 13.857, "beta": 119.55}, "sites": [["Rb", "4a", 0, 0, 0], ["Na", "8f", 0.2208, 0.0269, 0.1544], ["Mn", "4e", 0, 0.5522, 0.25], ["Mn", "8f", 0.1565, 0.0126, 0.8443], ["P", "8f", 0.1184, 0.4948, 0.6702], ["P", "8f", 0.1581, 0.4848, 0.4932], ["O", "8f", 0.0405, 0.5005, 0.6457], ["O", "8f", 0.1076, 0.4525, 0.0478], ["O", "8f", 0.1189, 0.3713, 0.8832], ["O", "8f", 0.1547, 0.2359, 0.7076], ["O", "8f", 0.1585, 0.1976, 0.4786], ["O", "8f", 0.1664, 0.2907, 0.2447], ["O", "8f", 0.2317, 0.4052, 0.0735], ["Cl", "4e", 0, 0.0403, 0.25]], "relaxed_in": "r²SCAN+U (U = 1.7 eV on Mn)", "starting_structure": "a measured one from the Crystallography Open Database"}, "ground_state": {"method": "r²SCAN+U", "program": "dft", "energy_above_hull_meV_per_atom": 0, "magnetic_order": "antiferromagnetic"}, "notes_on_the_results": {"notes": ["Every transition is moved up by 0.99 eV, which makes the least direct gap 5.19 eV, as in HSE06. The band gap in HSE06 is 5.16 eV, and without phonons nothing is absorbed between the two.", "The transition across r²SCAN+U's least direct gap is forbidden or nearly so: its Kane energy 2|p|²/m is under 0.01 eV. The first transition at that point whose mean Kane energy is 1 eV or more lies 2.35 eV higher.", "Direct absorption that is under 1 per μm, but can still matter in a thick piece, begins at the least direct gap of 5.19 eV.", "Some polarisation reaches 1 per μm at 5.99 eV, and at 6.13 eV all of them do, a spread of 0.14 eV. The first polarisation lies at 21° from c and the last at 8° from c, 28° apart. In between, the strongest absorption falls back to 0.99 per μm, at 6.05 eV.", "Up to 12 eV, the mean ε₂, smoothed by 0.1 eV, has peaks of 0.77 at 7.3 eV and 3.0 at 10.9 eV."]}, "run_times": {"this_property": ["HSE06 single point (100 atoms, 8 k-points, spin-polarised): 4.2 min on 32 vCPUs (AMD EPYC).", "r²SCAN+U single point with independent-particle optics (100 atoms, 40 k-points, 714 bands, k·p interpolation between the k-points, spin-polarised): 11 min on 32 vCPUs (AMD EPYC).", "r²SCAN+U single point with independent-particle optics (100 atoms, 40 k-points, 1 k-point for the optics, 227 empty bands, spin-polarised): 22 min on 32 vCPUs (AMD EPYC).", "Together these used 20 vCPU-hours."]}}